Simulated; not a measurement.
{"formula": "PdPt4S8", "space_group": "R-3m", "property": "lattice thermal conductivity", "of": {"temperature_K": 300}, "method": {"name": "the phonons' Boltzmann equation with three-phonon, four-phonon and isotope scattering but none by electrons, and wave-like tunnelling between branches, on forces from r²SCAN", "program": "The DFT code, phono3py 4.13 and FourPhonon 1.3, with our own scripts for the force constants", "known_error": "In our test on six metals, against the lattice's part in published calculations that have the electrons' scattering, three came within 15% and three were about 2 to 4 times too high, and four carbides and nitrides that we checked for their high values were 4 to 9 times too high."}, "notes": ["Pd and Pt are ordered here on sites with like surroundings, over which a real sample may mix them at random. The conductivity is the ordered model's. Scattering by disorder is left out, so the disordered alloy's may be several times lower, above all where it mixes unlike masses.", "The conductivity is a mean over directions, for the perfect lattice as it is at 0 K, whether or not that survives to this temperature.", "The force constants were fitted to the forces in 88 randomly displaced supercells, without the long-range forces of Born charges, which need a gap.", "In r²SCAN the crystal has no gap, or one of under 0.1 eV. Heat that electrons carry, which is most of a good metal's, is left out, and so is their scattering of phonons. In our test, InAs, InSb and black phosphorus, whose calculated gaps are under 0.1 eV, came within 13% of their measured conductivities. Cu, TiC and θ-TaN came within 15% of the lattice's part in published calculations that have that scattering, but W was 4 times as high. Al was about 2 to 3.5 times as high as published even without it. TiN, HfN, TaC and NbC, which were checked for their high values, were 4 to 9 times as high as published lattice parts.", "The strongest bonds set the cubic forces' share, which says little of a loosely held atom.", "The carriers' medians are weighted by the heat that each mode carries, and that of the free path needn't be the product of the other two. These medians follow whichever modes still carry the heat, so more scattering can raise them.", "The carriers' speed along a direction is only its part that way, and the figures that name no direction are of the mean.", "Branches are counted from the lowest at each wavevector.", "The phonons' mesh has 729 wavevectors, and a listed mode's share of the heat is that of all its equivalent wavevectors together. The modes nearest Γ also stand for the longer waves that the mesh misses, so their shares, and those of the lowest frequencies, depend on the mesh. The four-phonon rates are sampled at random, so the lifetime and share of a mode that is scattered mostly that way can be far off.", "Tunnelling between branches is in the conductivity, and is left out of the shares of the heat and of the medians.", "An element's sites are numbered in the order in which the structure lists them.", "The heat capacity and the diffusivity too are the vibrations' alone.", "The supercells' electrons are smeared by 0.2 eV, which weakens any anomaly that comes from the Fermi surface.", "Wavevectors q are in the reciprocal axes of the conventional cell.", "The values leave out spin–orbit coupling."], "structure": {"cell": {"a": 7.091, "c": 17.596}, "sites": [["Pd", "3a", 0, 0, 0], ["Pt", "3b", 0, 0, 0.5], ["Pt", "9d", 0.5, 0, 0.5], ["S", "6c", 0, 0, 0.2375], ["S", "18h", 0.1608, 0.8392, 0.0943]], "relaxed_in": "r²SCAN", "starting_structure": "a calculated one from the Alexandria database"}, "values": {"conductivity_W_per_m_K": 2.5, "conductivity_by_axis_W_per_m_K": {"a": 3.3, "b": 3.3, "c": 0.7}, "isotopically_pure_conductivity_W_per_m_K": 2.5, "conductivity_in_100_nm_grains_W_per_m_K": 2.0, "conductivity_by_axis_within_one_100_nm_grain_W_per_m_K": {"a": 2.8, "b": 2.8, "c": 0.57}, "frequency_below_which_heat_is_carried_in_100_nm_grains_cm-1": {"50%": 56, "90%": 206}, "percent_of_heat_by_the_lowest_three_branches_in_100_nm_grains": 59, "lattice_thermal_diffusivity_mm2_per_s": 1.3, "isochoric_heat_capacity_MJ_per_m3_K": 1.89, "heat_carriers": {"median_free_path_nm": 12, "median_speed_km_per_s": 2.5, "median_lifetime_ps": 5.0, "percent_of_heat_capacity_that_carries_half_the_heat": 2.0}, "heat_carriers_along_the_best_direction": {"median_speed_km_per_s": 2.0, "median_lifetime_ps": 4.6, "percent_of_heat_capacity_that_carries_half_the_heat": 1.3}, "heat_carriers_along_the_worst_direction": {"median_speed_km_per_s": 1.5, "median_lifetime_ps": 11, "percent_of_heat_capacity_that_carries_half_the_heat": 0.27}, "frequency_below_which_heat_is_carried_cm-1": {"50%": 49, "90%": 169}, "percent_of_heat_by_frequency_cm-1": {"0 to 50": 52, "50 to 100": 23, "100 to 150": 11, "150 to 200": 5, "200 to 250": 2, "250 to 300": 3, "over 300": 3}, "percent_of_heat_by_branch": {"1": 14, "2": 29, "3": 23, "4": 3, "5": 1, "6": 1, "7 to 39": 29}, "modes_that_carry_the_most_heat": [{"branch": 3, "at": "q = (1/9, 0, 0)", "equivalent_wavevectors": 6, "frequency_cm-1": 28, "speed_km_per_s": 4.7, "lifetime_ps": 24, "percent_of_heat": 5.5}, {"branch": 2, "at": "q = (1/9, 0, 0)", "equivalent_wavevectors": 6, "frequency_cm-1": 16, "speed_km_per_s": 2.6, "lifetime_ps": 68, "percent_of_heat": 5.0}, {"branch": 2, "at": "q = (0, 1/9, 1/3)", "equivalent_wavevectors": 6, "frequency_cm-1": 17, "speed_km_per_s": 2.5, "lifetime_ps": 38, "percent_of_heat": 2.4}, {"branch": 3, "at": "q = (1/9, 1/9, 1/3)", "equivalent_wavevectors": 12, "frequency_cm-1": 49, "speed_km_per_s": 4.3, "lifetime_ps": 6.9, "percent_of_heat": 2.0}, {"branch": 3, "at": "q = (1/9, 0, 1/3)", "equivalent_wavevectors": 6, "frequency_cm-1": 30, "speed_km_per_s": 4.2, "lifetime_ps": 9.8, "percent_of_heat": 1.7}, {"branch": 1, "at": "q = (0, 1/9, 1/3)", "equivalent_wavevectors": 6, "frequency_cm-1": 16, "speed_km_per_s": 2.1, "lifetime_ps": 33, "percent_of_heat": 1.4}, {"branch": 3, "at": "q = (0, 1/9, 1/3)", "equivalent_wavevectors": 6, "frequency_cm-1": 30, "speed_km_per_s": 4.3, "lifetime_ps": 7.3, "percent_of_heat": 1.3}, {"branch": 2, "at": "q = (1/9, 1/9, 1/3)", "equivalent_wavevectors": 12, "frequency_cm-1": 28, "speed_km_per_s": 2.6, "lifetime_ps": 12, "percent_of_heat": 1.3}], "heat_capacity_weighted_anharmonic_linewidth_percent_of_frequency": 3.4, "cubic_forces_at_classical_thermal_displacements_percent_of_harmonic": 16, "four_phonon_percent_of_heat_carrying_phonons_scattering": 16, "tunnelling_percent_of_conductivity": 11}, "ground_state": {"method": "r²SCAN", "program": "dft", "energy_above_hull_meV_per_atom": 89, "magnetic_order": "none"}, "notes_on_the_results": {"notes": ["The conductivity would be 19% higher without four-phonon scattering, and 1% lower in the relaxation-time approximation.", "Our own correction for the longest sound waves, which phono3py's mesh samples poorly, gives 8% of the conductivity.", "The grains' walls are taken to scatter every phonon. The conductivity in grains includes 0.27 W/(m K) of tunnelling, which was calculated again with the walls' scattering added to the modes' widths. The values by axis within one grain include tunnelling.", "Tunnelling isn't calculated again for the mean values without four-phonon scattering and with one isotope of each element, but is held at 0.27 W/(m K).", "By the fitted force constants, the lowest optical mode at Γ is 77 cm⁻¹, moving the atoms mostly perpendicular to c, with 83% of its kinetic energy on Pd and 13% on Pt (13% on Pt2); and the lowest mode of the waves that double the cell, at q = (0, 0, 3/2), is 19 cm⁻¹, moving the atoms mostly perpendicular to c, with 74% of its kinetic energy on Pt (58% on Pt2 and 16% on Pt1) and 26% on S (19% on S2). Under 40 cm⁻¹ the fit can be off by tens of cm⁻¹, and can hide a weak instability. A mode can be low because its atoms are heavy, so these shares needn't show which atom is held most loosely.", "A separate calculation of its harmonic spectrum, by frozen waves, found no imaginary mode at its own wavevectors."]}, "run_times": {"this_property": ["Drawing of randomly displaced supercells: 2 s on 4 vCPUs (AMD EPYC).", "r²SCAN single point, 92 runs: from 17 s (52 atoms, 16 k-points) to 2.5 min (65 atoms, 36 k-points) on 16 vCPUs, summing to 71 min.", "phono3py and FourPhonon, phonon Boltzmann transport with three-phonon scattering and randomly sampled four-phonon processes, after a fit of force constants to given forces (13 atoms, 729 three-phonon q-points): 4.0 min on 16 vCPUs (AMD EPYC).", "Together these used 20 vCPU-hours."]}}